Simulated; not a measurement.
{"title": "Se in place of Ge, by its depth in Ge(001)-2×1, strained by −3.0% in its plane", "sort": "surface segregation", "process": "epitaxy on Ge from the vapour, or its doping, pretreatment or contamination", "equation": "Se (deep) + Ge (shallow) → Se (shallow) + Ge (deep)", "surface": "Ge(001)-2×1, strained by −3.0% in its plane: rows of dimers, four to a cell. It is clean.", "series": [{"series": "surface segregation, as the dopant changes (crystal: Ge; face: (001)-2×1; cover: none; strain: strained by −3.0% in its plane; in a cell of four dimers)", "what_changes": "the dopant", "here": "Se"}, {"series": "surface segregation, as the strain changes (dopant: Se; crystal: Ge; face: (001)-2×1; cover: none; in a cell of four dimers)", "what_changes": "the strain", "here": "strained by −3.0% in its plane"}, {"series": "surface segregation, as the crystal changes (dopant: Se; face: (001)-2×1; cover: none; strain: strained by −3.0% in its plane)", "what_changes": "the crystal", "here": "Ge, in a cell of four dimers"}], "method": {"slab": "The slab has 14 atomic layers, and was built, before its strain, at the bulk's r²SCAN+rVV10 lattice constants. Its lowest two layers are held, as is the underside's ending of H. The top's reconstruction and cover were chosen, and weren't tested against others. The dopant was relaxed from the lattice's sites, and from those with four neighbours in the lattice also with one bond stretched. No other form, such as an interstitial, was searched for. For this record DFT relaxed all but the 32 held atoms of the slab's 128 (Ge₁₁₁H₁₆Se), in a periodic cell of 10.97 by 10.97 Å at 90° (1.20 nm²) that is 32.5 Å high.", "dft": "Plane-wave PAW DFT in our DFT code, with a cutoff of 510 eV (around which the plane waves fade out), a 2×2 mesh of k-points shifted from Γ by 0.5 and 0.5 of a step, Gaussian smearing of 0.02 eV and a dipole correction. Structures were converged on r²SCAN+rVV10's own forces, to 0.03 eV/Å unless a doubt says otherwise, by our optimiser, in which a learned potential only chooses the next point. Each energy is then a single point with a search for lower electronic states, magnetic ones included. The values in HSE06-D3(BJ), rev-vdW-DF2 and RPBE are such single points on r²SCAN+rVV10's structures, and not those methods' own minima or saddles. RPBE has no dispersion term, so can put a state that dispersion binds, as it does a large adsorbed molecule, far too high.", "search": "Each slab was relaxed by DFT from the built lattice, with no search for rebuilt forms, so a lower form may exist.", "warnings": "The optimiser's points go through the program's interface for dynamics, which can warn of a trajectory's energy whenever the search jumps to an unrelated structure. A real change of electronic state at a given structure shows against its single point, and is then listed as a doubt."}, "known_errors": ["This sort of step missed our check against measurements. Against 6 measured segregation enthalpies on Si(001) and Ge(001), r²SCAN+rVV10 was off by 0.29 eV on average (53% of their mean size), and too low in 4. On the same structures the error was 0.30 eV (53%) in HSE06-D3(BJ), 0.26 eV (47%) in rev-vdW-DF2, 0.28 eV (51%) in RPBE. Of 9 differences over 0.3 eV between those cases, r²SCAN+rVV10 had the right sign in 8, and was off by 0.39 eV (72%) on average. The references are all one laboratory's, from growth that may not have reached equilibrium, and no compound was checked.", "On our structures, mostly of non-metals, VASP's single points repeated 133 of r²SCAN+rVV10's barriers to 0.008 eV on average (1% of their mean size), and 159 reaction energies to 0.012 eV (1%). A finer k-mesh moved such values by under 0.01 eV on average (under 1%), and by 0.17 eV at most.", "Segregation energies can depend more on the k-mesh than that average, where the dopant gives a carrier. A dopant can also give its carrier to the surface's own states, and its energy then needn't have levelled off by the deep reference's layer.", "Energies are electronic ones, extrapolated to no smearing, with no zero-point, thermal or entropy terms and no spin–orbit coupling. They hold for this slab and coverage, and the slab's size wasn't varied for this case."], "doubts": ["Some of these results are doubtful; see the notes after them."], "values": [{"quantity": "segregation energy to the top atomic layer", "definition": "The neutral slab's energy with the Se atom there, less that with it in the ninth atomic layer, so it's negative where the shallower site is favoured. There is one Se atom to 120 Å² of the face, so neither state is the dilute bulk's.", "eV": {"r²SCAN+rVV10": -3.23, "HSE06-D3(BJ)": -3.46, "rev-vdW-DF2": -2.66, "RPBE": -2.71}, "agreement": "The slab's 3 methods with dispersion agree on the sign, and span 0.80 eV, or 25% of r²SCAN+rVV10's value. RPBE, without dispersion, has the same sign as r²SCAN+rVV10."}, {"quantity": "segregation energy to the second atomic layer", "definition": "As for the value before, at this site.", "eV": {"r²SCAN+rVV10": -1.73, "HSE06-D3(BJ)": -1.95, "rev-vdW-DF2": -1.52, "RPBE": -1.53}, "agreement": "The slab's 3 methods with dispersion agree on the sign, and span 0.43 eV, or 25% of r²SCAN+rVV10's value. RPBE, without dispersion, has the same sign as r²SCAN+rVV10."}, {"quantity": "segregation energy to the third atomic layer (between the dimer rows)", "definition": "As for the value before, at this site.", "eV": {"r²SCAN+rVV10": -0.67, "HSE06-D3(BJ)": -0.79, "rev-vdW-DF2": -0.59, "RPBE": -0.67}, "agreement": "The slab's 3 methods with dispersion agree on the sign, and span 0.20 eV, or 30% of r²SCAN+rVV10's value. RPBE, without dispersion, has the same sign as r²SCAN+rVV10."}, {"quantity": "segregation energy to the third atomic layer (under a dimer row)", "definition": "As for the value before, at this site.", "eV": {"r²SCAN+rVV10": -1.37, "HSE06-D3(BJ)": -1.52, "rev-vdW-DF2": -1.18, "RPBE": -1.22}, "agreement": "The slab's 3 methods with dispersion agree on the sign, and span 0.34 eV, or 25% of r²SCAN+rVV10's value. RPBE, without dispersion, has the same sign as r²SCAN+rVV10."}, {"quantity": "segregation energy to the fourth atomic layer (between the dimer rows)", "definition": "As for the value before, at this site.", "eV": {"r²SCAN+rVV10": -0.61, "HSE06-D3(BJ)": -0.67, "rev-vdW-DF2": -0.36, "RPBE": -0.43}, "agreement": "The slab's 3 methods with dispersion agree on the sign, and span 0.31 eV, or 51% of r²SCAN+rVV10's value. RPBE, without dispersion, has the same sign as r²SCAN+rVV10."}, {"quantity": "segregation energy to the fourth atomic layer (under a dimer row)", "definition": "As for the value before, at this site.", "eV": {"r²SCAN+rVV10": -1.01, "HSE06-D3(BJ)": -1.1, "rev-vdW-DF2": -0.91, "RPBE": -0.97}, "agreement": "The slab's 3 methods with dispersion agree on the sign, and span 0.19 eV, or 19% of r²SCAN+rVV10's value. RPBE, without dispersion, has the same sign as r²SCAN+rVV10."}, {"quantity": "segregation energy to the sixth atomic layer", "definition": "As for the value before, at this site.", "eV": {"r²SCAN+rVV10": -0.2, "HSE06-D3(BJ)": -0.19, "rev-vdW-DF2": -0.16, "RPBE": -0.16}, "agreement": "The slab's 3 methods with dispersion agree on the sign, and span 0.04 eV, or 20% of r²SCAN+rVV10's value. RPBE, without dispersion, has the same sign as r²SCAN+rVV10."}], "notes": ["HSE06-D3(BJ)'s values are less sure, since the program warned of the state “Se in the ninth atomic layer” (gap may close).", "In HSE06-D3(BJ) the total moment of the state “Se in the sixth atomic layer” doesn't fit the number of electrons, since levels are partly filled over the k-points. A state with a gap may lie lower in that method."], "states": {"about": "All of these are r²SCAN+rVV10's, unless a key names another method. An atom's number is its place in the cell, and a bonded neighbour is any atom within about 1.3 times the sum of the covalent radii, which at a saddle can be a mere contact. Bader's charges are left out where their basins were doubtful, and on a slab with covalent bonds between like atoms, where their signs can mislead. Löwdin's are on another scale, and are too positive by the electrons that their orbitals miss, as their mean shows. Atoms' moments are Hirshfeld's. A slab's gap and edges are those of the whole thin slab at its k-points, surface states and underside included, so they aren't the material's own. Those points omit Γ, so they can overstate even the slab's gap, and serve only to compare states. The dipole is the whole cell's, and is positive where its positive end is on top.", "each": [{"state": "Se in the top atomic layer", "formula": "Ge₁₁₁H₁₆Se", "forms_relaxed_by_dft": 2, "bonded_neighbours_Å": {"Se6": "Ge12 2.48, Ge13 2.48, Ge8 2.66"}, "loewdin_charges_e": {"Se6": -0.05, "mean of all atoms": 0.03}, "gap_eV": {"r²SCAN+rVV10": 0.23, "HSE06-D3(BJ)": 0.56}, "band_edges_from_the_vacuum_eV": {"r²SCAN+rVV10": {"highest_filled": -4.6, "lowest_empty": -4.37}, "HSE06-D3(BJ)": {"highest_filled": -4.69, "lowest_empty": -4.13}}, "dipole_e_Å": -0.1, "positions_Å": "Se6 5.84 5.83 25.66; Ge8 7.70 7.68 26.06; Ge12 7.01 4.12 24.32; Ge13 4.12 7.01 24.32"}, {"state": "Se in the second atomic layer", "formula": "Ge₁₁₁H₁₆Se", "forms_relaxed_by_dft": 5, "bonded_neighbours_Å": {"Se12": "Ge22 2.48, Ge20 2.53, Ge6 2.58, Ge4 2.61"}, "loewdin_charges_e": {"Se12": 0.11, "mean of all atoms": 0.03}, "gap_eV": {"r²SCAN+rVV10": 0.3, "HSE06-D3(BJ)": 0.61}, "band_edges_from_the_vacuum_eV": {"r²SCAN+rVV10": {"highest_filled": -4.75, "lowest_empty": -4.45}, "HSE06-D3(BJ)": {"highest_filled": -4.83, "lowest_empty": -4.22}}, "dipole_e_Å": -0.21, "positions_Å": "Ge4 8.52 3.14 25.96; Ge6 5.92 5.79 26.02; Se12 6.89 4.21 24.23; Ge20 5.41 2.64 22.91; Ge22 8.26 5.58 22.68"}, {"state": "Se in the third atomic layer (between the dimer rows)", "formula": "Ge₁₁₁H₁₆Se", "forms_relaxed_by_dft": 3, "bonded_neighbours_Å": {"Se20": "Ge26 2.53, Ge27 2.54, Ge9 2.56, Ge12 2.88"}, "loewdin_charges_e": {"Se20": 0.05, "mean of all atoms": 0.03}, "gap_eV": {"r²SCAN+rVV10": 0.39, "HSE06-D3(BJ)": 0.72}, "band_edges_from_the_vacuum_eV": {"r²SCAN+rVV10": {"highest_filled": -4.86, "lowest_empty": -4.47}, "HSE06-D3(BJ)": {"highest_filled": -4.97, "lowest_empty": -4.25}}, "dipole_e_Å": -0.29, "positions_Å": "Ge9 3.88 1.43 24.38; Ge12 7.48 4.15 24.68; Se20 5.56 2.81 23.01; Ge26 6.92 1.32 21.49; Ge27 4.03 4.17 21.51"}, {"state": "Se in the third atomic layer (under a dimer row)", "formula": "Ge₁₁₁H₁₆Se", "forms_relaxed_by_dft": 3, "bonded_neighbours_Å": {"Se22": "Ge30 2.47, Ge28 2.48, Ge14 2.57, Ge12 2.66"}, "loewdin_charges_e": {"Se22": 0.08, "mean of all atoms": 0.03}, "gap_eV": {"r²SCAN+rVV10": 0.34, "HSE06-D3(BJ)": 0.65}, "band_edges_from_the_vacuum_eV": {"r²SCAN+rVV10": {"highest_filled": -4.92, "lowest_empty": -4.58}, "HSE06-D3(BJ)": {"highest_filled": -5.02, "lowest_empty": -4.36}}, "dipole_e_Å": -0.34, "positions_Å": "Ge12 6.83 4.20 24.59; Ge14 9.42 6.86 24.41; Se22 8.15 5.47 22.66; Ge28 9.64 4.06 21.26; Ge30 6.78 6.98 21.27"}, {"state": "Se in the fourth atomic layer (between the dimer rows)", "formula": "Ge₁₁₁H₁₆Se", "forms_relaxed_by_dft": 3, "bonded_neighbours_Å": {"Se27": "Ge35 2.54, Ge38 2.54, Ge21 2.65, Ge20 2.65"}, "loewdin_charges_e": {"Se27": 0.05, "mean of all atoms": 0.03}, "moments_muB": {"cell": 0.0, "Ge4": -0.48, "Ge7": 0.48}, "gap_eV": {"r²SCAN+rVV10": 0.39, "HSE06-D3(BJ)": 0.62}, "band_edges_from_the_vacuum_eV": {"r²SCAN+rVV10": {"highest_filled": -4.97, "lowest_empty": -4.58}, "HSE06-D3(BJ)": {"highest_filled": -5.02, "lowest_empty": -4.4}}, "dipole_e_Å": -0.42, "positions_Å": "Ge20 5.54 2.64 23.19; Ge21 2.64 5.53 23.19; Se27 4.10 4.10 21.50; Ge35 2.70 2.70 19.92; Ge38 5.52 5.52 19.93"}, {"state": "Se in the fourth atomic layer (under a dimer row)", "formula": "Ge₁₁₁H₁₆Se", "forms_relaxed_by_dft": 3, "bonded_neighbours_Å": {"Se30": "Ge38 2.47, Ge40 2.48, Ge22 2.51, Ge24 2.91"}, "loewdin_charges_e": {"Se30": 0.04, "mean of all atoms": 0.03}, "gap_eV": {"r²SCAN+rVV10": 0.48, "HSE06-D3(BJ)": 0.78}, "band_edges_from_the_vacuum_eV": {"r²SCAN+rVV10": {"highest_filled": -4.92, "lowest_empty": -4.44}, "HSE06-D3(BJ)": {"highest_filled": -5.01, "lowest_empty": -4.22}}, "dipole_e_Å": -0.35, "positions_Å": "Ge22 8.26 5.51 22.74; Ge24 5.33 8.42 23.33; Se30 6.79 6.94 21.29; Ge38 5.43 5.39 19.93; Ge40 8.33 8.34 19.95"}, {"state": "Se in the sixth atomic layer", "formula": "Ge₁₁₁H₁₆Se", "forms_relaxed_by_dft": 3, "bonded_neighbours_Å": {"Se44": "Ge52 2.54, Ge54 2.58, Ge38 2.59, Ge36 2.59"}, "loewdin_charges_e": {"Se44": 0.07, "mean of all atoms": 0.03}, "moments_muB": {"cell": 1.0, "Ge2": 0.16}, "gap_eV": {"r²SCAN+rVV10": 0.0, "HSE06-D3(BJ)": 0.0}, "dipole_e_Å": -0.38, "positions_Å": "Ge36 8.24 2.60 20.17; Ge38 5.39 5.54 20.16; Se44 6.83 4.08 18.58; Ge52 5.41 2.66 17.02; Ge54 8.30 5.57 17.07"}, {"state": "Se in the ninth atomic layer", "formula": "Ge₁₁₁H₁₆Se", "forms_relaxed_by_dft": 3, "bonded_neighbours_Å": {"Se70": "Ge76 2.55, Ge77 2.55, Ge59 2.58, Ge62 2.63"}, "loewdin_charges_e": {"Se70": 0.05, "mean of all atoms": 0.03}, "gap_eV": {"r²SCAN+rVV10": 0.1, "HSE06-D3(BJ)": 0.09}, "dipole_e_Å": -0.38, "positions_Å": "Ge59 4.06 4.06 15.78; Ge62 6.97 6.97 15.88; Se70 5.51 5.51 14.24; Ge76 6.93 4.04 12.70; Ge77 4.04 6.93 12.70"}]}, "notes_on_the_results": {"doubts": ["As DFT relaxed the state “Se in the fourth atomic layer (under a dimer row)”, Ge2–Ge24 parted.", "The slab is bonded otherwise in the state “Se in the fourth atomic layer (under a dimer row)” than in “Se in the ninth atomic layer” (Ge6–Ge24 formed), so the energy between them includes that rebuilding.", "In the deep reference the dopant's electrons are spread out, while with the dopant in a shallower site they're trapped on one or two other atoms. That value includes this trapping, which a hybrid tends to favour."]}, "run_times": ["r²SCAN+rVV10 relaxation in our DFT code, with the learned potential PET-MAD choosing the steps, 25 runs (128 atoms): 161 to 848 s each on 16 vCPUs (AMD EPYC, Intel Xeon).", "r²SCAN+rVV10 single point in our DFT code, with a search for lower electronic states, 25 runs (128 atoms): 369 to 3,378 s each on 16 vCPUs (AMD EPYC, AMD EPYC 9755, Intel Xeon, Intel Xeon 6975P-C).", "r²SCAN+rVV10 relaxation in our DFT code, with the learned potential PET-MAD choosing the steps, 7 runs (128 atoms): 306 to 1,039 s each on 32 vCPUs (AMD EPYC).", "r²SCAN+rVV10 single point in our DFT code, with a search for lower electronic states, 7 runs (128 atoms): 300 to 858 s each on 32 vCPUs (AMD EPYC, Intel Xeon).", "rev-vdW-DF2 single point in our DFT code, with a search for lower electronic states, 6 runs (128 atoms): 314 to 1,233 s each on 16 vCPUs (AMD EPYC, Intel Xeon).", "RPBE single point in our DFT code, with a search for lower electronic states, 6 runs (128 atoms): 312 to 584 s each on 16 vCPUs (AMD EPYC, Intel Xeon).", "HSE06-D3(BJ) single point in our DFT code, with a search for lower electronic states, 8 runs (128 atoms): 37 to 73 s each on one H100.", "rev-vdW-DF2 single point in our DFT code, with a search for lower electronic states, 2 runs (128 atoms): 303 to 461 s each on 32 vCPUs (AMD EPYC, Intel Xeon).", "RPBE single point in our DFT code, with a search for lower electronic states, 2 runs (128 atoms): 408 to 508 s each on 32 vCPUs (AMD EPYC, Intel Xeon)."]}